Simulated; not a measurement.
{"formula": "LiTaO3", "space_group": "R3c", "property": "relaxed structure and ground state", "method": {"name": "BEEF-vdW", "program": "VASP 6.6.1", "in_general": "The crystal is relaxed with density functional theory in VASP, a plane-wave PAW code, using BEEF-vdW, a nonlocal van der Waals functional that was trained on molecules, solids and surfaces, with spin. DFT starts from a learned potential's guess (PET-MAD or PET-OMat) where that lies near the starting structure, and from the starting structure too where the guess goes far. A few collinear magnetic orders are tried wherever a moment survives, and the relaxation keeps the starting symmetry unless such an order lowers it. All this is at 0 K, for perfectly ordered crystals, without zero-point energy, spin–orbit coupling or a Hubbard U. VASP gives the energies, forces and stresses, and our own optimiser moves the atoms and the cell, with the stress corrected for the finite cutoff."}, "values": {"volume_Å3_per_atom": 10.84, "density_g_per_cm3": 7.22, "formation_energy_eV_per_atom": -2.732, "band_gap_eV": 3.93, "least_direct_gap_eV": 3.95, "magnetic_order": "none"}, "structure": {"cell": {"a": 5.185, "c": 13.974}, "sites": [["Li", "6a", 0, 0, 0], ["Ta", "6a", 0, 0, 0.2176], ["O", "18b", 0.0469, 0.3424, 0.2853]], "relaxed_in": "BEEF-vdW", "starting_structure": "a measured one from the Crystallography Open Database", "before_relaxation": {"space_group": "R3c", "cell": {"a": 5.154, "c": 13.783}, "sites": [["Li", "6a", 0, 0, 0], ["Ta", "6a", 0, 0, 0.2201], ["O", "18b", 0.0495, 0.3434, 0.289]]}}, "measured": ["Measured at 293 K: a = 5.154 Å and c = 13.783 Å (Hsu et al., Acta Crystallographica B, 1997; COD 2101846). The relaxed volume is 2.6% larger. In the measured cell, the relaxed fractional coordinates put every atom within 0.04 Å of its measured place."], "notes_on_the_results": {"notes": ["Relaxed LiTaO₃: space group R3c, 10 atoms in the primitive cell, 10.84 Å³ per atom, 7.22 g/cm³", "Neighbours: Li has 6 O (3 at 2.06 and 3 at 2.30 Å) [LiO₆ octahedron, uneven bonds, angles 74 to 110°]. Ta has 6 O (3 at 1.92 and 3 at 2.11 Å) [TaO₆ octahedron, angles 82 to 98°]. O has 2 Ta at 1.92 and 2.11 Å and 2 Li at 2.06 and 2.30 Å. The shortest Li–Ta distance is 3.04 Å, Li–Li 3.79 Å and Ta–Ta 3.79 Å.", "Formation energy: −2.732 eV per atom, from bcc Li (space group Im-3m), bcc Ta (space group Im-3m) and O₂ molecules.", "Magnetism: no moments survive from a start with parallel spins.", "Band gap (BEEF-vdW): 3.93 eV, indirect, from a point near k = (0, 0, 0.43) to Γ. At their nearest, the two edges' k-points lie 0.19 Å⁻¹ apart. The least direct gap is 3.95 eV, at Γ. Here k is in the reciprocal axes of the conventional cell."]}, "run_times": {"this_calculation": ["VASP, BEEF-vdW single point, 2 runs (10 atoms): 26 s (50 k-points, spin-polarised, light settings) and 65 s (6×6×6 k-mesh) on 16 vCPUs.", "The learned potential PET-OMat, finite-difference Hessian to precondition DFT's relaxation (10 atoms): 9 s on 4 vCPUs (AMD EPYC).", "VASP, BEEF-vdW relaxation (10 atoms, 50 k-points, 3 steps): 70 s on 16 vCPUs (AMD EPYC).", "VASP, BEEF-vdW single point with band energies, 2 runs (10 atoms, 108 k-points): 62 s (bands at 11 k-points) and 84 s (bands at 120 k-points) on 16 vCPUs.", "Together these used 82 vCPU-minutes."]}}